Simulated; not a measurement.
{"formula": "LaAu6Al3", "space_group": "P1", "property": "electric field gradients and quadrupole couplings", "method": {"name": "r²SCAN", "program": "dft", "known_error": "These runs use's own PAW data, which differ from the ground state's."}, "notes": ["The gradients are for atoms at rest. Vzz is the tensor's principal value of largest size. A coupling is the size of eQVzz/h, for the isotope's tabulated quadrupole moment Q (Stone, IAEA, INDC(NDS)-0833, 2021). A site's number counts its element's sites in the structure's order.", "Spin–orbit coupling is left out, which can move the gradients at and beside Au. In our tests it moved some heavy elements' by next to nothing, and Bi's in Bi₂Se₃ by over half."], "caution": "Some of these results are doubtful; see the notes after them.", "values": {"sites": {"La": {"Vzz_1e21_V_per_m2": 9.18, "asymmetry": 0.15, "isotope": "139La", "quadrupole_coupling_size_MHz": 45.7, "highest_NQR_line_MHz": 9.78}, "Au1": {"Vzz_1e21_V_per_m2": -9.6, "asymmetry": 0.94, "Vzz_axis": "towards a neighbouring Au", "isotope": "197Au", "quadrupole_coupling_size_MHz": 127, "highest_NQR_line_MHz": 72.2}, "Au2": {"Vzz_1e21_V_per_m2": 16.8, "asymmetry": 0.61, "Vzz_axis": "at 64° to its shortest bond (to Al)", "isotope": "197Au", "quadrupole_coupling_size_MHz": 222, "highest_NQR_line_MHz": 118}, "Au3": {"Vzz_1e21_V_per_m2": 24.7, "asymmetry": 0.63, "Vzz_axis": "at 85° to its shortest bond (to Al)", "isotope": "197Au", "quadrupole_coupling_size_MHz": 326, "highest_NQR_line_MHz": 174}, "Au4": {"Vzz_1e21_V_per_m2": 22.2, "asymmetry": 0.47, "Vzz_axis": "at 87° to its shortest bond (to Al)", "isotope": "197Au", "quadrupole_coupling_size_MHz": 294, "highest_NQR_line_MHz": 152}, "Au5": {"Vzz_1e21_V_per_m2": 14.6, "asymmetry": 0.2, "Vzz_axis": "at 69° to its shortest bond (to Al)", "isotope": "197Au", "quadrupole_coupling_size_MHz": 193, "highest_NQR_line_MHz": 97.4}, "Au6": {"Vzz_1e21_V_per_m2": 10.9, "asymmetry": 0.96, "Vzz_axis": "at 60° to its shortest bond (to Al)", "isotope": "197Au", "quadrupole_coupling_size_MHz": 144, "highest_NQR_line_MHz": 82.1}, "Al1": {"Vzz_1e21_V_per_m2": -1.57, "asymmetry": 0.65, "isotope": "27Al", "quadrupole_coupling_size_MHz": 5.56, "highest_NQR_line_MHz": 1.56}, "Al2": {"Vzz_1e21_V_per_m2": -1.63, "asymmetry": 0.87, "isotope": "27Al", "quadrupole_coupling_size_MHz": 5.78, "highest_NQR_line_MHz": 1.56}, "Al3": {"Vzz_1e21_V_per_m2": 0.89, "asymmetry": 0.46, "isotope": "27Al", "quadrupole_coupling_size_MHz": 3.14, "highest_NQR_line_MHz": 0.907}}}, "structure": {"cell": {"a": 5.222, "b": 6.029, "c": 7.057, "alpha": 66.91, "beta": 77.78, "gamma": 74.6}, "sites": [["La", "1a", 0, 0, 0], ["Au", "1a", 0.0366, 0.0128, 0.4907], ["Au", "1a", 0.1577, 0.5462, 0.8399], ["Au", "1a", 0.5342, 0.1426, 0.7411], ["Au", "1a", 0.5761, 0.9848, 0.3748], ["Au", "1a", 0.7303, 0.4768, 0.1794], ["Au", "1a", 0.9196, 0.4979, 0.5273], ["Al", "1a", 0.2599, 0.3825, 0.2135], ["Al", "1a", 0.3901, 0.6056, 0.4624], ["Al", "1a", 0.6111, 0.678, 0.8087]], "relaxed_in": "r²SCAN", "starting_structure": "a calculated one from the Alexandria database"}, "ground_state": {"method": "r²SCAN", "program": "dft", "energy_above_hull_meV_per_atom": 46, "magnetic_order": "none"}, "notes_on_the_results": {"notes": ["By Löwdin's projections in the DFT code, Au2's d orbitals hold 9.59 electrons, and dxy + dx²−y² − (dxz + dyz)/2 − dz² is −0.06, with z along the axis of Vzz; Au3's d orbitals hold 9.64 electrons, and dxy + dx²−y² − (dxz + dyz)/2 − dz² is −0.02, with z along the axis of Vzz; Au4's d orbitals hold 9.64 electrons, and dxy + dx²−y² − (dxz + dyz)/2 − dz² is −0.05, with z along the axis of Vzz. These counts move charge from anions to cations, so they compare only between sites with like neighbours, and to about 0.03 electron. A positive imbalance makes Vzz more positive, but uneven p orbitals, which aren't counted, often outweigh it.", "The gradient at Au1, Au2, Au3, Au4, Au5 and Au6 is less sure than the known error says. Those of linear gold(I) were 11 to 38% too small, and those of square-planar gold(III) up to 1.9 mm/s off, most of all where the measured one is near zero.", "At La, Al1, Al2 and Al3, a coarser mesh of k-points may change the gradient by up to a quarter, or by 0.04 × 10²¹ V/m² where it is small.", "Where the asymmetry is near 1, Vzz's sign and axis say little."]}, "run_times": {"this_property": ["r²SCAN single point with electric field gradients (10 atoms, 2,112 k-points): 3.3 min on 16 vCPUs (Intel Xeon).", "r²SCAN single point with electric field gradients on a coarser k-mesh as a check (10 atoms, 960 k-points): 49 s on 16 vCPUs (Intel Xeon).", "r²SCAN single point (10 atoms, 480 k-points): 38 s on 16 vCPUs (AMD EPYC).", "Together these used 76 vCPU-minutes."]}}